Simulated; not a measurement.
{"formula": "TbIr2Ge2", "space_group": "P4/nmm", "property": "Mössbauer parameters", "of": {"nucleus": "193Ir"}, "method": {"name": "r²SCAN", "program": "our DFT code", "known_error": "These runs use's own PAW data, which differ from the ground state's."}, "notes": ["Spin–orbit coupling is left out, which can move the gradients at and beside Ir. In our tests it moved some heavy elements' by next to nothing, and Bi's in Bi₂Se₃ by over half.", "The remaining notes are on the crystal's structure and ground state.", "Tb is calculated as trivalent, with its 4f electrons held in the core, so their moment and levels are left out. Its PAW file is pslibrary's, regenerated with an added f projector that was set by agreement with VASP.", "The ground state's values with spin–orbit coupling are our DFT code's without it, plus the changes that VASP finds in r²SCAN, since our DFT code can't add it with our PAW files that hold 4f electrons in the core."], "structure": {"origin_choice": 2, "cell": {"a": 4.199, "c": 10.056}, "sites": [["Tb", "2c", 0.25, 0.25, 0.2531], ["Ir", "2a", 0.75, 0.25, 0], ["Ir", "2c", 0.25, 0.25, 0.6292], ["Ge", "2b", 0.75, 0.25, 0.5], ["Ge", "2c", 0.25, 0.25, 0.8679]], "relaxed_in": "r²SCAN", "starting_structure": "a calculated one from the Materials Project"}, "values": {"sites": {"Ir1": {"isomer_shift_mm_per_s": -0.51, "quadrupole_splitting_mm_per_s": 1.41, "Vzz_1e21_V_per_m2": 9.16, "asymmetry": 0, "Vzz_axis": "along c"}, "Ir2": {"isomer_shift_mm_per_s": 0.86, "quadrupole_splitting_mm_per_s": -0.61, "Vzz_1e21_V_per_m2": -3.93, "asymmetry": 0, "Vzz_axis": "along c (towards a neighbouring Ge)"}}, "mean_isomer_shift_mm_per_s": 0.17}, "ground_state": {"method": "r²SCAN", "program": "our DFT code", "energy_above_hull_meV_per_atom": 3, "magnetic_order_without_4f_moments": "none"}, "notes_on_the_results": {"notes": ["The parameters are for atoms at rest. Velocities are for the γ ray of 73 keV. The splitting has the sign of eQVzz, for the ground level's tabulated quadrupole moment Q of +751 mb (Stone, IAEA, INDC(NDS)-0833, 2021). A site's number counts its element's sites in the structure's order.", "By Löwdin's projections in our DFT code, Ir1's d orbitals hold 8.10 electrons, and dxy + dx²−y² − (dxz + dyz)/2 − dz² is −0.19, with z along the axis of Vzz; Ir2's d orbitals hold 8.14 electrons, and dxy + dx²−y² − (dxz + dyz)/2 − dz² is −0.04, with z along the axis of Vzz. These counts move charge from anions to cations, so they compare only between sites with like neighbours, and to about 0.03 electron. A positive imbalance makes Vzz more positive, but uneven p orbitals, which aren't counted, often outweigh it.", "The isomer shift is against Ir metal, from the density at the nucleus by a straight line that is fitted to the measured shifts of 7 sites. So few sites make the known error itself unsure, and five of them are complex ions, which we calculated in salts of our own choice. Any hyperfine field from the 4f moments of Tb is left out."]}, "run_times": {"this_property": ["Our DFT code, r²SCAN single point with electric field gradients (10 atoms, 2,250 k-points): 65 s on 4 vCPUs (Intel Xeon).", "Our DFT code, r²SCAN single point with electric field gradients on a coarser k-mesh as a check (10 atoms, 1,024 k-points): 65 s on 4 vCPUs (Intel Xeon).", "Our DFT code, r²SCAN single point (10 atoms, 486 k-points): 28 s on 4 vCPUs (AMD EPYC).", "Together these used 11 vCPU-minutes."]}}